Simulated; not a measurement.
{"formula": "UAsTe", "space_group": "P4/nmm", "property": "orbital make-up of the electronic states", "method": {"name": "r²SCAN+rVV10, with Löwdin's projections of the states", "program": "our DFT code", "known_error": "In our tests on 61 crystals, our DFT code and VASP agreed within 0.05 eV on a centre and 1 point on a share nine times in ten, but another choice of orbitals often changes a share by 10 to 60% of itself, and typically moves a centre by 0.1 eV, or by 0.3 for an early metal's d and 0.7 for a metal's p."}, "notes": ["Our DFT code projects the states on free atoms' orbitals, made orthogonal by Löwdin's method, and our own script averages over energy, so counts and shares are approximate.", "A shell's centre is the mean energy of the middle 80% of its filled states, over all its element's atoms, and its marks are the means around their 10% and 90% points. Its count includes its share of the bonds, so a formally empty shell has one too.", "Energies are from the Fermi level, and states are counted down to −12 eV, or −17 for U 6d, As 4s, As 4p, Te 5s and Te 5p. A shell may have gaps between its marks, so its centre is a mean and needn't be a level. Weight in a distant band can pull a mark far out, and the centre too.", "In reality the 5f states of U are much changed by spin–orbit coupling and by correlation, which are left out, so their figures are only a rough guide.", "Densities of states are of both spins, and are converged to about 5%, except beside narrow peaks and in dips. Those at the Fermi level are averaged over about 0.1 eV, so beside a steep edge they take in its tail.", "The rest of the states lies in shells that aren't named, such as most elements' outer s, or in no orbital, as between the atoms. Most metals' empty p shells aren't projected on, so their neighbours' counts and shares take in part of that weight.", "The d shell of U is wide enough to take in part of the neighbours' states, so its weight in the filled states and at the Fermi level can be too high.", "These states are calculated without spin–orbit coupling, which would split Te 5p.", "The remaining notes are on the crystal's structure and ground state.", "A real form can lie above another if it is made at high pressure or temperature. DFT can also misrank two forms, as r²SCAN puts rutile above anatase, and hcp Co above bcc.", "A partly filled 5f shell has several states in r²SCAN, and a calculation can end in one that is up to 0.1 eV per atom above the lowest, with another gap and another ranking of the magnetic orders. In our tests, r²SCAN's volumes for metals with moments on uranium ran from 4% too small to 7% too large.", "DFT can miss strong correlation in the 5f bands of uranium, so the real states at the Fermi level may be quite different.", "r²SCAN+rVV10 can give a metal moments that are too large, or that the real one lacks, and can choose the wrong order."], "caution": "The crystal's structure or ground state is in some doubt; see the notes after the results.", "structure": {"origin_choice": 2, "cell": {"a": 4.129, "c": 9.07}, "sites": [["U", "2c", 0.25, 0.25, 0.2474], ["As", "2a", 0.75, 0.25, 0], ["Te", "2c", 0.25, 0.25, 0.6263]], "relaxed_in": "r²SCAN+rVV10", "starting_structure": "a measured one from the Crystallography Open Database"}, "values": {"filled_shells": {"U 6d": {"electrons_per_atom": 2.5, "centre_eV": null, "lower_mark_eV": null, "upper_mark_eV": -1.3}, "U 5f": {"electrons_per_atom": 3.0, "centre_eV": -0.49, "lower_mark_eV": -2.2, "upper_mark_eV": -0.1}, "As 4s": {"electrons_per_atom": 1.6, "centre_eV": -10.55, "lower_mark_eV": -12.2, "upper_mark_eV": -6.5}, "As 4p": {"electrons_per_atom": 3.3, "centre_eV": -2.82, "lower_mark_eV": -5.7, "upper_mark_eV": -1.1}, "Te 5s": {"electrons_per_atom": 1.6, "centre_eV": -11.19, "lower_mark_eV": -11.8, "upper_mark_eV": -9.7}, "Te 5p": {"electrons_per_atom": 4.2, "centre_eV": -2.89, "lower_mark_eV": -4.7, "upper_mark_eV": -1.4}}, "states_at_the_fermi_level_per_eV_per_atom": 0.77, "mean_states_per_eV_per_atom_in_ranges_from_the_fermi_level": {"−1.5 to 0 eV": 0.85, "−0.3 to 0 eV": 1.67, "0 to 0.3 eV": 0.46, "0 to 1.5 eV": 0.88}, "shares_at_the_fermi_level_percent": {"U 5f": 77, "As 4p": 9, "U 6d": 8, "Te 5p": 4, "As 4s": 1, "the rest": 1}, "states_at_the_fermi_level_per_eV_per_atom_of_its_element": {"U 6d": 0.18, "U 5f": 1.77, "As 4s": 0.021, "As 4p": 0.2, "Te 5s": 0.006, "Te 5p": 0.095}}, "ground_state": {"method": "r²SCAN+rVV10", "program": "our DFT code", "energy_above_hull_meV_per_atom": 9, "magnetic_order": "ferromagnetic", "kind_of_order_is_decided_in_this_method": false}, "notes_on_the_results": {"notes": ["Part of U 6d lies far down, among the s bands, which pull its lower mark down to −11.0 eV, and can pull its centre too, which comes out at −3.85 eV, so neither is given as a value.", "Within 1.5 eV of the Fermi level the density of states, per eV and atom and averaged over about 0.1 eV, is highest (2.34) at +1.35 eV. Within 1.5 eV of the Fermi level it is lowest (0.30) at +0.45 eV.", "The remaining notes are on the crystal's structure and ground state.", "The crystal lies 9 meV per atom above another structure of this formula, a measured one (COD 9008359) in space group I4/mmm.", "The ground state's moments on uranium are the spins alone, without the orbital moments that spin–orbit coupling brings. The real moments on uranium, and their order, may be quite different, and in many such metals they vanish.", "The magnetic order is undecided, since the lowest states are too close to rank with confidence."]}, "run_times": {"this_property": ["Our DFT code, r²SCAN+rVV10 single point with density of states (6 atoms, 324 k-points, 2,048-point k-mesh for the density of states, spin-polarised): 38 s on 16 vCPUs (AMD EPYC)."]}}